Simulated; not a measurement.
{"formula": "La2ZnVO6", "space_group": "P2_1/c", "property": "lattice thermal conductivity", "of": {"temperature_K": 300}, "method": {"name": "the phonons' Boltzmann equation with three-phonon, four-phonon and isotope scattering but none by spins, and wave-like tunnelling between branches, on forces from r²SCAN+U", "program": "The DFT code, phono3py 4.13 and FourPhonon 1.3, with our own scripts for the force constants", "known_error": "Our test against measurement left out runs that failed such a check."}, "notes": ["The crystal is taken as perfectly ordered, and any mixing of its elements on one kind of site, as in a solid solution, would usually lower the conductivity, and greatly if their masses differ widely.", "Wavevectors q are in the reciprocal axes of the conventional cell.", "The remaining notes are on the crystal's structure and ground state.", "r²SCAN+U can choose the wrong magnetic order, or give one to a crystal that really has none.", "A U can give moments to a compound with one d electron that really has none, as it does the metal SrVO₃, and VO₂, whose ions really pair."], "caution": "Some of these results are doubtful; see the notes after them.", "values": {"conductivity_W_per_m_K": null}, "structure": {"cell": {"a": 5.573, "b": 5.636, "c": 9.528, "beta": 125.62}, "sites": [["La", "4e", 0.2385, 0.0376, 0.7495], ["Zn", "2a", 0, 0, 0], ["V", "2d", 0.5, 0, 0.5], ["O", "4e", 0.1792, 0.2063, 0.4587], ["O", "4e", 0.2502, 0.7199, 0.4561], ["O", "4e", 0.342, 0.015, 0.2651]], "relaxed_in": "r²SCAN+U (U = 1 eV on V)", "starting_structure": "a calculated one from the Alexandria database"}, "ground_state": {"method": "r²SCAN+U", "program": "dft", "energy_above_hull_meV_per_atom": 1, "magnetic_order": "antiferromagnetic"}, "notes_on_the_results": {"notes": ["The conductivity isn't settled, since the fitted force constants miss the cubic forces by 29.0%, where the limit is 25%. That is a failure of the fit, which in a magnet or a metal can come of the electrons changing their state as the atoms move.", "The solution itself came to 3.41 W/(m K), as a mean over directions. That and the figures below may be far off, and count as no values. The force constants were fitted to the forces in 36 randomly displaced supercells, with Born charges found by perturbation theory with PBEsol+U, on the crystal as relaxed in that, with a U of 2.4 eV on V.", "By direction, the solution came to 3.89 W/(m K) along a, 2.65 along b and 3.87 along c, and its principal values are 2.65, 3.63 and 3.95. The lowest lies along b.", "The forces are those of the antiferromagnetic state that was calculated, at 0 K. Its spins or orbitals then have less symmetry than the crystal, so the fit averages the force constants over their domains, and misses the harmonic forces by 1.2%. Heat that the spins carry is left out, and so is their scattering of phonons. That scattering would lower the lattice's part, above all where the spins are disordered. In our test at 300 K, MnF₂, MnO and MnTe, and NiO and Fe₂O₃ with a U, came out at 0.7 to 1.4 times their measured conductivities, but Cr₂O₃ at 3.4 times.", "The heat capacity is 2.79 MJ/(m³ K). In displacements as large as classical thermal motion's, the cubic forces are 15% of the harmonic ones. The strongest bonds set that figure, which says little of a loosely held atom. Over all the modes, most of which carry little heat, the phonons' widths are on average 3.7% of their frequencies. Four-phonon collisions make 5% of the scattering of those that carry the heat.", "Half of the heat is carried by phonons below 52 cm⁻¹, and nine tenths below 203, in a spectrum that reaches 704. Half is carried by free paths of over 30 nm, in modes that hold 0.45% of the heat capacity. Half is carried by phonons that are faster than 2.8 km/s, and half by those that live longer than 9.1 ps. These medians follow whichever modes still carry the heat, so more scattering can raise them.", "By frequency, in steps of 50 cm⁻¹ from zero, the shares of the heat are 41, 38, 5, 6, 2, 1, 1 and 1%, with 4% above 400. By branch, counted from the lowest at each wavevector, the first 6 carry 19, 29, 24, 1, 3 and 3%, and the other 54 together 21%.", "These are the 8 modes with the largest shares of the heat on this mesh of 315 wavevectors, each with its number of equivalent wavevectors, its frequency, speed and lifetime, and their joint share: branch 3 at q = (1/9, 0, −1/5), ×2, 49 cm⁻¹, 6.1 km/s, 30 ps, 6.8%; branch 3 at q = (1/9, 0, 0), ×2, 51 cm⁻¹, 5.9 km/s, 23 ps, 5.4%; branch 2 at q = (0, 1/7, 0), ×2, 28 cm⁻¹, 3.2 km/s, 37 ps, 2.9%; branch 3 at q = (1/9, 1/7, −1/5), ×4, 65 cm⁻¹, 5.1 km/s, 8.5 ps, 2.7%; branch 2 at q = (1/9, 0, −1/5), ×2, 26 cm⁻¹, 3.3 km/s, 39 ps, 2.7%; branch 2 at q = (0, 0, 1/5), ×2, 29 cm⁻¹, 3.3 km/s, 37 ps, 2.6%; branch 2 at q = (1/9, 1/7, −1/5), ×4, 37 cm⁻¹, 3.0 km/s, 22 ps, 2.4%; branch 3 at q = (0, 0, 1/5), ×2, 52 cm⁻¹, 5.8 km/s, 10 ps, 2.3%. The modes nearest Γ also stand for the longer waves that the mesh misses, so their shares, and those of the lowest frequencies, depend on the mesh.", "It would be 4% higher without four-phonon scattering, the same with one isotope of each element, and the same by relaxation times. Tunnelling between modes gives 16% of it, or 0.55 W/(m K), which is left out of the shares of the heat above. Our own correction for the longest sound waves, which phono3py's mesh samples poorly, gives 16% of the conductivity. In grains of 100 nm, whose walls scatter every phonon, it is 2.54 W/(m K), or 74% as much. That includes 0.55 W/(m K) of tunnelling, which was calculated again with the walls' scattering added to the modes' widths. Of the heat in those grains, tunnelling aside, half is carried below 66 cm⁻¹ and nine tenths below 281, and the lowest three branches carry 61%. With tunnelling, the conductivity within such a grain is 2.72 W/(m K) along a, 2.09 along b and 2.82 along c. Tunnelling isn't calculated again for the mean values without four-phonon scattering and with one isotope of each element, but is held at 0.55 W/(m K).", "By the fitted force constants, the lowest optical mode at Γ is 76 cm⁻¹, with 91% of its kinetic energy on La; and the lowest mode of the waves that double the cell, at q = (0, 0, 1/2), is 62 cm⁻¹, moving the atoms mostly along b, with 72% of its kinetic energy on La and 12% on O. A mode can be low because its atoms are heavy, so these shares needn't show which atom is held most loosely.", "A separate calculation of its harmonic spectrum, by frozen waves, found no imaginary mode at its own wavevectors."]}, "run_times": {"this_property": ["Drawing of randomly displaced supercells: 2 s on 4 vCPUs (AMD EPYC).", "r²SCAN+U single point, 40 runs (spin-polarised): from 78 s (120 atoms, 4 k-points) to 26 min (200 atoms, 4 k-points) on 16 vCPUs, summing to 4.2 h.", "PBEsol+U single point, 3 runs (40 atoms, spin-polarised): from 7 s (16 k-points) to 22 s (90 k-points) on 16 vCPUs, summing to 48 s.", "PBEsol+U search for the lowest filling of the orbitals (40 atoms, 8 k-points, spin-polarised, light settings): 11 min on 4 vCPUs (Intel Xeon).", "PBEsol+U relaxation (40 atoms, 16 k-points, spin-polarised, 8 steps): 59 s on 16 vCPUs (Intel Xeon).", "PBEsol+U single point with band energies, 2 runs (40 atoms, 90 k-points, spin-polarised): 78 s (bands at 34 k-points) and 2.2 min (bands at 93 k-points) on 16 vCPUs (Intel Xeon).", "PBEsol+U DFPT permittivity and Born charges with their ground state (40 atoms, 48 k-points, further k-points of its own for the field's response, spin-polarised): 4.5 min on 16 vCPUs (Intel Xeon).", "phono3py and FourPhonon, phonon Boltzmann transport with three-phonon scattering and randomly sampled four-phonon processes, after a fit of force constants to given forces (20 atoms, 315 three-phonon q-points): 7.6 min on 16 vCPUs (AMD EPYC).", "Together these used 72 vCPU-hours."]}}